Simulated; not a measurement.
{"formula": "Ni3TeO6", "space_group": "R3", "property": "sound speeds, the Debye temperature, and rough estimates of the thermal conductivity", "method": {"name": "Christoffel's equation for sound, starting from the crystal as relaxed in r²SCAN+D3", "program": "dft", "run_in": "r²SCAN+D3", "by_quantity": ["Debye temperature, longitudinal speed of sound, transverse speed of sound: r²SCAN+D3, from the elastic constants"], "in_general": "The elastic constants, from strained cells in the ground state's own method, give the speeds and the Debye temperature. Cahill's model gives the conductivity of a glass, and Slack's formula a rough one for the crystal, with no scattering calculated and the anharmonicity guessed from Poisson's ratio. In our test on 51 measured crystals, with r²SCAN's elastic constants, Slack's was typically off by a factor of 2.6, either way. The ground state's own program gives the stresses. Our own scripts fit the elastic constants to them, and apply the published formulas."}, "structure": {"cell": {"a": 5.089, "c": 13.712}, "sites": [["Ni", "3a", 0, 0, 0], ["Ni", "3a", 0, 0, 0.202], ["Ni", "3a", 0, 0, 0.4936], ["Te", "3a", 0, 0, 0.6943], ["O", "9b", 0.0306, 0.6885, 0.7643], ["O", "9b", 0.0381, 0.3691, 0.2686]], "relaxed_in": "r²SCAN+D3", "starting_structure": "a measured one from the Crystallography Open Database"}, "values": {"longitudinal_sound_speed_of_a_polycrystal_in_km/s": 6.91, "shear_sound_speed_of_a_polycrystal_in_km/s": 3.68, "Debye_mean_of_the_sound_speeds_in_km/s": 4.11, "highest_sound_speed_in_any_direction_in_km/s": 7.07, "lowest_sound_speed_in_any_direction_in_km/s": 3.63, "acoustic_impedance_of_a_polycrystal_in_MRayl": 44.8, "Debye_temperature_from_the_elastic_constants_in_K": 563, "least_lattice_thermal_conductivity_at_300_K_by_Cahill's_model_in_W/(m_K)": 1.34, "lattice_thermal_conductivity_at_300_K_by_Slack's_formula_in_W/(m_K)": 10.8}, "notes_on_the_results": {"notes": ["Sound, from the elastic constants by the DFT code's r²SCAN+D3: in a polycrystal 6.91 km/s lengthwise and 3.68 in shear, from a bulk modulus of 193 GPa, a shear modulus of 87.5 GPa and a density of 6.47 g/cm³. Its acoustic impedance is 44.8 MRayl.", "The three waves' speeds in km/s are 7.07, 3.73 and 3.66 along a; 6.56, 3.71 and 3.71 along c. Over all directions they range from 3.63 to 7.07.", "Debye temperature: 563 K, from a mean speed of 4.11 km/s, which is over the single crystal's directions and weights the slowest waves most.", "Cahill's model gives 1.34 W/(m K) at 300 K for the conductivity that its lattice would have as a glass, which is roughly the least that it could have.", "Slack's formula gives 11 W/(m K) at 300 K, for 10 atoms in the primitive cell and a Grüneisen parameter of 1.79, which is only guessed from Poisson's ratio, 0.30. No scattering of phonons was calculated."]}, "run_times": {"this_calculation": ["r²SCAN+D3 relaxation in a fixed cell for the elastic constants, 5 runs (20 atoms, 108 k-points, spin-polarised): from 13 s (3 steps) to 40 s (4 steps) on 16 vCPUs (AMD EPYC), summing to 2.6 min."]}}